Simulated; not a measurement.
{"formula": "HgCdSe2", "space_group": "R3m", "property": "plasma frequency and Fermi velocity", "method": {"name": "r²SCAN+rVV10", "program": "The DFT code and BoltzTraP2 26.3.1", "known_error": "In our tests on 28 metals, its plasma frequencies missed the measured ones by 13% in the median and were mostly too high, most of all in the magnets Fe and FeSn, at 1.7 and 2.6 times the measured."}, "caution": "Some of these results are doubtful; see the notes after them.", "structure": {"cell": {"a": 4.334, "c": 21.164}, "sites": [["Hg", "3a", 0, 0, 0], ["Cd", "3a", 0, 0, 0.4992], ["Se", "3a", 0, 0, 0.1258], ["Se", "3a", 0, 0, 0.6243]], "relaxed_in": "r²SCAN+rVV10", "starting_structure": "a calculated one from the Alexandria database"}, "values": {"plasma_frequency_eV": null, "rms_fermi_velocity_1e5_m_per_s": null, "resistivity_times_mean_free_path_1e-16_ohm_m2": null}, "ground_state": {"method": "r²SCAN+rVV10", "program": "dft", "energy_above_hull_meV_per_atom": 16, "magnetic_order": "none"}, "notes_on_the_results": {"notes": ["The sums over the Fermi surface are at 300 K, without spin–orbit coupling. The plasma frequency is Drude's, unscreened. All electrons are taken to have one mean free path λ, which isn't calculated. Correlations that make electrons heavier are left out. The figures below failed a check, so they are only a guide, and aren't given as values.", "The plasma frequency is 0.14 eV in the ab plane and 0.12 along c, with a root mean square of 0.13. The root-mean-square velocity is 5.64 × 10⁵ m/s. On their own k-mesh, these sums have 0.001 states per eV and atom at the Fermi level.", "The resistivity times λ is 20000 × 10⁻¹⁶ Ω m² in the ab plane and 27000 along c, with a harmonic mean of 22000. A product of over 999 isn't given as a value, since it is only rough, and the k-mesh's noise can make it far too low.", "With under 0.02 states per eV and atom at the Fermi level the sums are unsure, since the k-meshes may miss or misjudge such small pockets of carriers. The valence and conduction bands overlap by next to nothing, if at all, so the number of carriers depends strongly on the temperature.", "These figures aren't quite converged: between the two densest k-meshes that were used, the lowest, the middle and the highest plasma frequency differ by 0.01, 0.00 and 0.00 eV, and their root mean square by 5%.", "A plasma frequency under 0.2 eV may be mostly the k-mesh's noise.", "These figures fail our check of the slopes at some points, where the interpolated ones are about 9% too steep.", "The remaining notes are on the crystal's structure and ground state.", "The ground state's bands, in r²SCAN+rVV10, touch or overlap only slightly, and that functional can close a real gap."]}, "run_times": {"this_property": ["r²SCAN+rVV10 single point with band energies, 2 runs (4 atoms, 500 k-points): 19 s (bands at 98 k-points) and 20 s (bands at 213 k-points) on 4 vCPUs (AMD EPYC).", "r²SCAN+rVV10 single point with band energies, 13 runs (4 atoms, 500 k-points): from 8 s (bands at 320 k-points) to 53 s (bands at 2,869 k-points) on 16 vCPUs (AMD EPYC), summing to 4.6 min.", "BoltzTraP2, band interpolation and Boltzmann transport, 4 runs (4 atoms, 4 bands): from 5 s (213 irreducible k-points) to 8 s (1,248 irreducible k-points) on 4 vCPUs, summing to 26 s.", "BoltzTraP2, band interpolation and Boltzmann transport, 2 runs (4 atoms, 4 bands): 64 s (3,818 irreducible k-points) and 9.6 min (11,473 irreducible k-points) on 32 vCPUs (AMD EPYC).", "Together these used 7.0 vCPU-hours."]}}